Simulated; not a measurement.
{"material": "amorphous Hf₈₃La₁₂Al₅ oxide", "family": "amorphous high-κ oxides", "design": {"base": "Hf", "second": "La", "second_percent": 12, "third": "Al", "third_percent": 5, "fourth": null, "fourth_percent": 0, "nitrogen": 0}, "nominal_atomic_percent": {"Al": 1.72, "Hf": 28.47, "La": 4.12, "O": 65.69}, "method": "One cell of this glass, which learned potentials quenched from the melt and DFT then relaxed. One cell's values scatter about the glass's. Springs kept the hot anions from pairing. So fast a quench leaves more disorder than a real glass has, and the composition may really crystallise or unmix. VASP then calculated the cells in r²SCAN+rVV10 at one k-point, without spin. A cell counts as relaxed if no force is over 0.15 eV/Å. A learned potential proposes how the ions follow a strain or a field, and directions in which it slides are pinned. That can leave one cell's modulus a fifth too high. The moduli are Voigt's averages, an upper bound. Neighbours are counted within 1.32 times the cation's usual distance to its three nearest anions, and their means are over the cations. The mean bond length averages each kind of bond's median. The formation energy is from the elements' crystals and molecules, whose runs had their own cutoff and k-meshes, with no correction. The electrons' responses are plain r²SCAN's. The spectrum is of independent electrons on a finer mesh, with the empty bands raised by HSE06's shift. Tauc's line is fitted where α is 30,000 to 200,000 per cm, and no gap is given where it ends well below the cells' lowest transitions. The index is at 633 nm, from ε∞ in a finite field, with that spectrum's dispersion.", "check_against_measurements": {"summary": "Against measurements on dense films and bulk glasses of oxides and oxynitrides, this method's mean error, and its root-mean-square error in a change, were: density 1% low and 5% (45 cases); Young's modulus 18% low and 21% (29 cases); index 1% high and 3% (34 cases); dielectric constant κ 3% low and 37% (76 cases); Tauc gap 13% low and 23% (31 cases, and 1 with no value). Over amorphous materials of all sorts, they were 1% high and 2% for 50 bond lengths, and 1% high and 13% for 53 coordination numbers. No formation energy or thermal conductivity was compared.", "properties": {"density": {"bar": "met", "least_change_taken_as_resolved": "12%"}, "Young's modulus": {"bar": "missed, with an error in a change of 21% (23% among films), against a bar of 11% and 64% for predicting no change", "least_change_taken_as_resolved": "26%"}, "refractive index": {"bar": "missed, with an error in a change of 4.1% among films, against a bar of 3.5% and 19% for predicting no change", "least_change_taken_as_resolved": "7%"}, "dielectric constant κ": {"bar": "missed, with an error in a change of 37% (45% among films), against a bar of 15% and 90% for predicting no change", "least_change_taken_as_resolved": "57%"}, "Tauc gap": {"bar": "missed, with an error in a change of 23%, against a bar of 9% and 39% for predicting no change", "least_change_taken_as_resolved": "26%"}, "mean bond length": {"bar": "missed, with an error in a change of 2.7% among films, against a bar of 2% and 22% for predicting no change", "least_change_taken_as_resolved": "4%"}, "mean coordination number": {"bar": "missed, with an error in a change of 13% (15% among films), against a bar of 10% and 69% for predicting no change", "least_change_taken_as_resolved": "17%"}}}, "atoms_in_the_cell": {"Al": 2, "Hf": 29, "La": 4, "O": 67}, "density_g_per_cm3": 9.096, "youngs_modulus_gpa": 137.251, "mean_coordination": 6.571, "mean_bond_length_angstrom": 2.17, "formation_energy_ev_per_atom": -3.737, "bulk_modulus_gpa": 135.327, "shear_modulus_gpa": 51.561, "failures": [], "structure_from_the_learned_potential": {"cubic_cell_side_angstrom": 10.81, "positions_angstrom": {"Al": [[2.638, 6.706, 9.022], [6.879, 9.942, 0.747]], "Hf": [[8.513, 3.366, 9.859], [2.837, 2.873, 4.82], [8.924, 9.369, 2.749], [3.569, 10.519, 5.037], [7.584, 6.513, 3.794], [5.585, 2.402, 6.871], [10.771, 3.003, 7.241], [10.621, 5.888, 9.007], [5.447, 4.278, 1.946], [0.052, 0.366, 5.323], [2.656, 3.692, 9.447], [8.375, 3.317, 4.925], [9.084, 8.027, 6.449], [8.16, 6.997, 10.644], [8.828, 4.367, 1.915], [3.61, 9.422, 0.136], [5.529, 2.044, 10.395], [0.374, 8.915, 10.651], [2.94, 1.357, 1.825], [1.642, 8.455, 2.94], [3.176, 0.531, 8.369], [1.47, 8.324, 6.777], [10.59, 1.928, 2.321], [0.207, 5.842, 4.73], [7.49, 5.502, 7.593], [5.077, 8.369, 3.187], [5.26, 6.012, 9.947], [0.355, 1.148, 10.105], [6.141, 1.13, 3.287]], "La": [[3.824, 6.069, 5.416], [8.074, 0.309, 8.251], [5.415, 8.622, 7.602], [1.966, 5.167, 1.735]], "O": [[5.224, 2.064, 1.718], [3.779, 4.062, 3.021], [6.877, 2.571, 8.821], [6.773, 0.385, 10.354], [3.734, 1.331, 6.292], [9.512, 4.942, 10.697], [0.632, 6.625, 2.872], [1.118, 4.419, 8.105], [10.742, 6.729, 6.655], [7.666, 9.186, 7.091], [1.068, 7.701, 8.795], [5.708, 6.313, 7.653], [2.027, 8.273, 0.794], [3.331, 7.373, 2.89], [3.905, 1.42, 3.762], [3.871, 7.573, 9.936], [8.84, 6.974, 8.38], [4.391, 9.963, 9.095], [1.654, 10.097, 4.442], [3.835, 0.832, 10.797], [10.129, 4.103, 5.72], [1.832, 10.304, 9.739], [10.015, 10.374, 9.814], [1.836, 4.7, 4.777], [5.329, 6.075, 1.16], [4.677, 3.932, 10.742], [7.175, 5.228, 9.647], [6.638, 2.001, 4.962], [9.189, 5.194, 3.869], [9.361, 1.645, 6.036], [1.564, 2.125, 3.238], [4.262, 3.776, 5.924], [8.115, 6.274, 1.74], [7.841, 6.533, 5.856], [5.392, 10.28, 3.963], [5.609, 6.568, 4.039], [3.057, 7.264, 7.33], [9.762, 2.009, 8.74], [10.51, 9.622, 6.578], [4.267, 8.612, 5.218], [7.146, 8.375, 3.166], [1.657, 5.577, 10.189], [7.49, 0.042, 2.234], [10.159, 7.269, 10.53], [5.338, 9.212, 1.218], [10.702, 9.063, 1.874], [7.12, 3.873, 6.479], [6.986, 4.401, 3.306], [4.247, 2.352, 8.668], [7.276, 3.41, 0.743], [1.601, 1.945, 8.65], [0.971, 0.698, 1.171], [9.75, 2.238, 0.434], [1.196, 1.955, 5.896], [2.595, 10.027, 6.918], [8.274, 8.874, 0.778], [1.613, 7.505, 4.967], [3.078, 10.147, 2.195], [9.352, 8.078, 4.372], [9.302, 4.405, 8.194], [9.953, 0.229, 3.571], [3.717, 5.251, 8.79], [6.509, 7.754, 9.834], [10.79, 3.953, 2.2], [2.133, 2.957, 0.433], [5.982, 0.505, 7.279], [8.772, 2.544, 3.104]]}}, "structure_relaxed_by_dft": {"cubic_cell_side_angstrom": 10.778, "positions_angstrom": {"Al": [[2.629, 6.694, 8.986], [6.865, 9.898, 0.739]], "Hf": [[8.483, 3.361, 9.823], [2.826, 2.859, 4.804], [8.899, 9.338, 2.746], [3.573, 10.497, 5.003], [7.553, 6.481, 3.778], [5.562, 2.4, 6.835], [10.738, 2.995, 7.219], [10.594, 5.88, 8.958], [5.425, 4.265, 1.935], [0.046, 0.374, 5.303], [2.653, 3.688, 9.426], [8.337, 3.307, 4.909], [9.07, 8.007, 6.439], [8.15, 6.971, 10.614], [8.81, 4.334, 1.902], [3.595, 9.395, 0.145], [5.521, 2.041, 10.362], [0.374, 8.898, 10.623], [2.942, 1.374, 1.83], [1.622, 8.434, 2.946], [3.187, 0.54, 8.346], [1.476, 8.321, 6.744], [10.557, 1.912, 2.311], [0.193, 5.812, 4.718], [7.472, 5.492, 7.564], [5.062, 8.327, 3.172], [5.24, 5.999, 9.9], [0.36, 1.151, 10.073], [6.141, 1.132, 3.271]], "La": [[3.793, 6.051, 5.403], [8.051, 0.305, 8.22], [5.372, 8.62, 7.562], [1.968, 5.199, 1.726]], "O": [[5.217, 2.059, 1.704], [3.731, 4.003, 2.967], [6.858, 2.559, 8.773], [6.757, 0.38, 10.317], [3.704, 1.358, 6.256], [9.481, 4.931, 10.662], [0.595, 6.607, 2.862], [1.124, 4.421, 8.056], [10.715, 6.703, 6.652], [7.638, 9.16, 7.062], [1.074, 7.697, 8.758], [5.691, 6.304, 7.635], [2.018, 8.241, 0.805], [3.308, 7.328, 2.883], [3.924, 1.427, 3.746], [3.854, 7.553, 9.913], [8.815, 6.963, 8.363], [4.386, 9.938, 9.099], [1.639, 10.042, 4.473], [3.821, 0.838, 10.775], [10.101, 4.092, 5.694], [1.828, 10.282, 9.709], [9.973, 10.347, 9.778], [1.835, 4.683, 4.758], [5.309, 6.068, 1.159], [4.64, 3.935, 10.702], [7.156, 5.203, 9.615], [6.632, 1.963, 4.972], [9.144, 5.152, 3.853], [9.326, 1.64, 6.042], [1.55, 2.065, 3.264], [4.277, 3.772, 5.878], [8.086, 6.24, 1.739], [7.838, 6.507, 5.836], [5.389, 10.248, 3.931], [5.583, 6.516, 4.019], [3.055, 7.259, 7.306], [9.738, 2.01, 8.727], [10.488, 9.608, 6.578], [4.255, 8.582, 5.18], [7.118, 8.342, 3.156], [1.661, 5.562, 10.144], [7.472, 0.036, 2.216], [10.145, 7.245, 10.496], [5.317, 9.193, 1.217], [10.676, 9.046, 1.88], [7.096, 3.866, 6.455], [6.952, 4.356, 3.305], [4.239, 2.359, 8.646], [7.229, 3.394, 0.729], [1.607, 1.951, 8.622], [0.967, 0.685, 1.165], [9.711, 2.256, 0.444], [1.19, 1.947, 5.891], [2.661, 9.98, 6.905], [8.262, 8.834, 0.781], [1.592, 7.468, 4.948], [3.057, 10.12, 2.231], [9.336, 8.054, 4.364], [9.275, 4.396, 8.154], [9.909, 0.223, 3.564], [3.701, 5.242, 8.736], [6.493, 7.741, 9.811], [10.772, 3.936, 2.223], [2.113, 2.945, 0.444], [5.883, 0.477, 7.26], [8.735, 2.518, 3.092]]}}, "run_times": ["melt and quench on the learned potential PET-MAD-S 1.6 (with VASP's single points, to correct its pressure), 6 runs (99 to 102 atoms): 7,175 to 9,389 s each on 4 vCPUs (AMD EPYC, Intel Xeon).", "r²SCAN+rVV10 relaxation in VASP, 6 runs (99 to 102 atoms): 405 to 2,975 s each on 16 vCPUs (AMD EPYC, Intel Xeon).", "r²SCAN response to a field in VASP, 4 runs (99 to 102 atoms): 2,500 to 3,581 s each on 16 vCPUs (AMD EPYC).", "r²SCAN+rVV10 force constants in VASP, 4 runs (99 to 102 atoms): 1,033 to 2,432 s each on 16 vCPUs (AMD EPYC).", "r²SCAN+rVV10 elastic constants in VASP, 6 runs (99 to 102 atoms): 1,447 to 4,260 s each on 16 vCPUs (AMD EPYC, Intel Xeon).", "HSE06 levels in VASP, 4 runs (99 to 102 atoms): 235 to 477 s each on 16 vCPUs (AMD EPYC, Intel Xeon).", "r²SCAN optical spectrum in VASP, 4 runs (99 to 102 atoms): 924 to 1,532 s each on 16 vCPUs (AMD EPYC)."]}